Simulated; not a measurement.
{"film": "amorphous In–Ga–Zn oxide (In:Ga:Zn = 5:1:3)", "defect": "an oxygen vacancy", "method": "Plane-wave PAW DFT in VASP 6.6.1, with the potentials In_d, Ga_d_GW, Zn, O and H, at 450 eV, in a periodic amorphous cell of about 72 metal atoms, made self-consistent at the one k-point (¼, ¼, ¼). Each run begins with a rough one in PBEsol, which in a charged cell gives a BRMIX warning, as it starts from neutral atoms. Every run is a single point at a structure that r²SCAN relaxed in our DFT code, in a cell that a learned potential had quenched. A defect's structure is a minimum from a search about one site. It needn't be the lowest there, nor its charge the stable one. The cell has one defect for about 100 O, and a uniform background cancels any charge. Its O are matched to the perfect film's by the least movement, which also names any vacant site, and a distance from the defect is from the nearest of that site and its H. r²SCAN and LAK are meta-GGAs, and HSE06 is a screened hybrid. A shift is a core electron's binding energy, as XPS sees it, less its element's mean in the perfect cell. An initial-state shift has no hole, and is that of the depth of r²SCAN's 1s level, for the metals too. A shift with the hole comes from the cost in total energy of taking an electron from one atom's O 1s, In 3d, Ga 2p or Zn 2p shell and out of the cell, while the valence electrons relax, without spin, and the atoms and the other core electrons are held. That cost less the 1s level's depth is set against its mean over eight O, or two atoms of that metal, drawn at random from the perfect cell, and the difference is added to the initial-state shift. A defect's cell is aligned with the perfect one on the levels of the half of the atoms that lie furthest from the defect. The atoms described are any hydroxyl's O, the nearest metal to any H on metal and, where electrons are trapped, the nearby metal or pair of metals whose spheres gain most s electrons in r²SCAN. Beside an H, those must also match the metals that hold the electrons in our DFT code. If that leaves no O or no metal, the most changed one is added, which is that within 4 Å whose 1s level the defect moves most, up or down. In, Ga and Zn count as bonded to O within 2.65, 2.35 and 2.5 Å, and to H within 2.45, 2.2 and 2.25, and H to O within 1.3.", "film's_making": "The film is modelled by 6 cubic, periodic and stoichiometric cells of 168 atoms, with no surface and no hydrogen of their own. A learned potential cooled each from a melt, at 10 K/ps from 1,900 to 700 K, at no pressure. 2 more of this film's cells were dropped for beginning to crystallise. r²SCAN relaxed the cells to zero pressure, though a cube keeps a shear stress of about 1 GPa, and aged them: it put a vacancy (neutral, and +2) or a proton at each O, or a hydride beside each metal atom, relaxed, undid that and relaxed again, and kept any form that was over 0.04 eV lower with no O–O or metal–metal bond. A wider search can still find lower ones. A sputtered or ALD film isn't made so, and its structure may differ.", "known_errors": "An initial-state shift can have the wrong sign beside a defect: in our first 450 or so defects, r²SCAN's hole added 0.4 to 1.0 eV at a hydroxyl, and took 0.3 to 1.0 eV from a metal with trapped electrons, 0.2 ± 0.1 from a hydride's metal and 0.1 ± 0.2 from an O beside a vacancy. Beside a charged defect that was alone, with no free carriers, the shifts would be roughly 0.2 eV higher for each positive charge and lower for each negative one, which can be 100% of them, and that isn't added. The few drawn atoms leave the zero of the shifts with a hole unsure by about 0.04 eV, or 8% of a shift of 0.5 eV. In five defects' cells, a cutoff of 600 eV or four k-points moved r²SCAN's shifts by at most 0.01 eV, or 2% of their mean size. Between gases, such shifts were within about 5% of those of PySCF with all electrons, though each metal had only two or three gases. No larger cell was tried, and no second code has repeated a film.", "lab_check": "Against hydroxyls' measured O 1s shifts in eight crystalline hydroxides and oxyhydroxides, r²SCAN's were 14% (0.16 eV) off on average, mostly too small, which passes our bar of 25%. LAK's and HSE06's were 12% off. In amorphous InGaZnO₄, ZnGa₂O₄ and ZnAl₂O₄, seven separations of O 1s from a metal's line, less the same in that metal's own oxide, were 92% (0.23 eV) off in r²SCAN, which misses that bar, though the sources themselves scatter by 0.1 to 0.3 eV. The shifts of metal–metal bonds in GaSe and InSe had the right sign and were 33% too small, but are too few for a test. No shift at a vacancy or a hydride was checked.", "series": "XPS shifts: oxygen vacancies in amorphous In–Ga–Zn oxide (In:Ga:Zn = 5:1:3)", "cell": {"name": "cell 6, site 122", "atoms_with_no_defect": "In40 Ga8 Zn24 O96", "side_Å": 12.89, "film's_density_g/cm³": 6.31}, "charge": "0", "metals_about_the_vacant_site_in_the_perfect_film": "In2Zn2", "atoms_within_4_Å_of_the_defect_or_described_below,_by_their_numbers_in_this_cell,_xyz_in_Å": "the vacant site: 0.00 0.00 0.00; Zn 52: 1.08 -0.50 0.87; In 16: 0.76 0.94 -1.52; In 6: -1.18 -1.36 -0.97; O 128: -1.03 2.24 -0.97; O 77: -2.79 -0.07 0.04; O 131: 1.59 0.96 2.15; Zn 53: -2.14 1.13 1.53; O 76: -0.94 -2.75 0.62; O 159: -1.58 0.08 -2.56; O 126: 2.98 -0.71 0.13; O 125: 1.12 -1.74 2.38; O 116: 0.52 -2.57 -1.83; O 120: -1.48 -0.11 2.85; O 88: 2.40 2.15 -0.81; Zn 60: 3.11 1.24 0.86; Zn 62: -2.81 1.40 -1.53; In 23: -0.96 -2.10 2.66; O 151: 2.49 -0.06 -2.67; O 102: -1.17 2.82 2.04; In 31: 2.67 -2.05 -1.46; In 25: 0.94 2.93 2.46; Zn 66: -1.32 3.75 0.28; O 136: 0.47 2.03 -3.41", "about_this_form": ["This form is a minimum in r²SCAN, but not in HSE06. Relaxing it in HSE06 in our DFT code led to another structure, with a move of 0.6 Å. All values here, HSE06's included, are at r²SCAN's structure.", "In r²SCAN this form's highest filled level lies 0.3 to 0.7 eV under the conduction edge. "], "atoms": [{"line": "O 1s of atom 151", "is": "the most changed O within 4 Å", "neighbours_(and_how_many_O_each_metal_has)": "Zn at 1.98 Å (4 O), In at 2.19 Å (5 O), In at 2.30 Å (4 O), In at 2.34 Å (6 O)", "from_the_defect_Å": 3.65, "in_the_perfect_film": "Zn at 1.99 Å (4 O), In at 2.21 Å (5 O), In at 2.26 Å (6 O), In at 2.35 Å (6 O)", "moved_from_there_Å": 0.13, "initial-state_shift_in_r²SCAN_eV": 0.11, "of_which_the_change_from_the_perfect_film_eV": -0.2, "shift_with_the_hole_eV": {"r²SCAN": -0.23, "LAK": -0.23, "HSE06": -0.26}}, {"line": "In 3d of atom 16", "is": "a metal with a share of the trapped electrons", "neighbours": "O at 2.16, 2.20, 2.28 and 2.30 Å; nearest metal Zn at 2.80 Å", "from_the_defect_Å": 1.94, "in_the_perfect_film": "O at 2.11, 2.13, 2.15, 2.24, 2.26 and 2.51 Å; nearest metal Ga at 2.99 Å", "moved_from_there_Å": 0.24, "s_electrons_gained_in_r²SCAN": 0.11, "initial-state_shift_in_r²SCAN_eV": 0.46, "of_which_the_change_from_the_perfect_film_eV": 0.22, "shift_with_the_hole_eV": {"r²SCAN": -0.14, "LAK": -0.12, "HSE06": -0.18}}], "other_atoms_within_4_Å": {"columns": "the atom (and its neighbours), its distance from the defect in Å, its initial-state shift in r²SCAN, and the change in that from the perfect film, in eV", "rows": ["Zn 52 (3 O, was 4 O) 1.47 0.88 0.97", "In 6 (5 O, was 6 O) 2.05 0.23 0.44", "O 128 (InGaZn2) 2.65 0.00 -0.02", "O 77 (InGaZn2) 2.79 0.41 0.13", "O 131 (InZn3) 2.85 -0.02 0.14", "Zn 53 (4 O) 2.87 0.23 0.06", "O 76 (In3Zn) 2.97 0.12 -0.02", "O 159 (In3Zn, was In4Zn) 3.01 -0.14 0.06", "O 126 (In2Zn2) 3.07 -0.21 -0.19", "O 125 (InZn3) 3.15 -0.04 -0.01", "O 116 (In3Zn) 3.20 0.05 -0.05", "O 120 (In2Zn) 3.22 -0.22 -0.10", "O 88 (In3Zn) 3.32 0.30 -0.07", "Zn 60 (5 O) 3.45 -0.09 -0.08", "Zn 62 (5 O) 3.49 -0.11 -0.03", "In 23 (5 O) 3.52 0.02 -0.04", "O 102 (In2Zn2) 3.67 -0.07 0.02", "In 31 (6 O) 3.67 -0.12 -0.09", "In 25 (6 O) 3.94 -0.09 -0.06", "Zn 66 (5 O) 3.98 -0.26 0.00", "O 136 (In3Ga) 3.99 -0.08 0.00"]}, "initial-state_shifts_in_r²SCAN_of_the_cell's_95_O": {"mean_change_from_the_perfect_film_of_the_13_within_4_Å_eV": -0.02, "greatest_eV": {"here": 0.58, "at_the_same_sites_in_the_perfect_film": 0.65}, "number_over_+0.8_eV": {"here": 0, "at_the_same_sites_in_the_perfect_film": 0}}, "mean_seconds_for_one_hole_on_16_vCPUs,_with_the_last_two_starting_from_r²SCAN's_orbitals": {"the start in PBEsol": 282, "r²SCAN": 512, "LAK": 579, "HSE06": 2656}, "run_times": ["r²SCAN ground state, with core levels and field gradients, in VASP, 2 runs (167 to 168 atoms): 766 to 821 s each on 16 vCPUs (AMD EPYC).", "single points with a core hole in r²SCAN, then LAK, then HSE06, in VASP, 2 runs (167 atoms): 3,906 to 4,156 s each on 16 vCPUs (AMD EPYC, Intel Xeon).", "LAK ground state, with core levels and field gradients, in VASP (167 atoms): 646 s on 16 vCPUs (AMD EPYC).", "HSE06 ground state, with core levels and field gradients, in VASP (167 atoms): 2,856 s on 16 vCPUs (AMD EPYC)."]}